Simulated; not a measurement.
{"formula": "BiIn2Te4", "space_group": "P4/nnc", "property": "large polarons", "method": {"name": "r²SCAN+rVV10, by Fröhlich's model and Feynman's solution of it, from the band masses, the Born charges and the vibrations at Γ, with the response to a field in r²SCAN", "program": "dft", "known_error": "In our tests on six simple semiconductors and halides, the electrons' coupling lay within 20% of the value that follows from measurements in five (listed by Devreese, arXiv:cond-mat/0004497) and was half of it in CuCl (whose measured phonon we took from memory), and holes, edges of d or f bands and compounds of Pb, Bi or Po weren't tested."}, "notes": ["Spin–orbit coupling is left out. Where an edge is made of the levels of Bi or In or Te, other than s levels, it can change that carrier's mass severalfold, and the other values change with the mass.", "Masses are in electron masses, at the polar phonons' energy from each band edge, and α is the Fröhlich coupling. The model leaves out short-range forces, which can trap a carrier whatever its α.", "The remaining notes are on the crystal's structure and ground state.", "Without spin–orbit coupling, the gap in r²SCAN+rVV10 of a compound of Pb, Bi or Po can be far wider than the real one, as it is in PbTe and Bi₂Te₃.", "With spin–orbit coupling a gap in r²SCAN+rVV10 is usually too narrow, so it needn't be nearer the real one than the gap without."], "caution": "Some of these results are doubtful; see the notes after them.", "structure": {"origin_choice": 2, "cell": {"a": 8.384, "c": 14.371}, "sites": [["Bi", "4e", 0.25, 0.25, 0.1386], ["In", "4c", 0.25, 0.75, 0.75], ["In", "4d", 0.25, 0.75, 0], ["Te", "16k", 0.0588, 0.5751, 0.1258]], "relaxed_in": "r²SCAN+rVV10", "starting_structure": "a guess, made by putting other elements into another crystal's structure, and relaxing or resizing it with learned potentials"}, "values": {"electron_frohlich_coupling": 0.745, "electron_polaron_binding_meV": 11, "electron_polaron_mass_m_e": 0.36, "hole_frohlich_coupling": 0.955, "hole_polaron_binding_meV": 15, "hole_polaron_mass_m_e": 0.59, "mean_longitudinal_polar_phonon_meV": 15}, "ground_state": {"method": "r²SCAN+rVV10", "program": "dft", "energy_above_hull_meV_per_atom": 0, "magnetic_order": "none"}, "notes_on_the_results": {"notes": ["ε∞ is 10.45 and ε₀ is 19.7, and 1/ε∞ − 1/ε₀, as a mean over directions, is 0.0435. The longitudinal polar modes that screen most lie between 12 and 22 meV.", "Electrons, at A: the conductivity mass is 0.31, and α uses ⟨√m⟩² = 0.30, over 2 bands. Summed over the polar modes, α is 0.74, and with a mean phonon of 15 meV the length √(ħ/2mω) is 29.2 Å. The polaron is bound by 11.3 meV, and its mass is 0.36. By direction and band, the masses run from about 0.084 to 0.61 or more, so one mass stands for them only roughly. Another valley at Γ, 0.07 eV further from the gap, is left out.", "Holes, at M: the conductivity mass is 0.48, and α uses ⟨√m⟩² = 0.56, over 2 bands. Summed over the polar modes, α is 0.95, and with a mean phonon of 15 meV the length √(ħ/2mω) is 21.1 Å. The polaron is bound by 14.7 meV, and its mass is 0.59. With the band's anisotropy, the coupling is taken to add to the polaron's mass as α = 1.19 would in a round band. By direction and band, the masses run from about 0.23 to 2.2 or more, so one mass stands for them only roughly.", "With so narrow a calculated gap, ε∞ and a light band's mass can be far off, and the polarons' values with them.", "The remaining notes are on the crystal's structure and ground state.", "The ground state's band edges weren't searched for again with spin–orbit coupling, so its gap with that may be too wide."]}, "run_times": {"this_property": ["r²SCAN+rVV10 finite-difference Γ-point phonons with their ground state (28 atoms, 36 k-points): 5.2 min on 16 vCPUs (AMD EPYC).", "r²SCAN DFPT permittivity and Born charges with their ground state (28 atoms, 36 k-points, further k-points of its own for the field's response): 2.4 min on 16 vCPUs (AMD EPYC).", "r²SCAN+rVV10 single point with band energies, 4 runs (28 atoms, 8 k-points): from 6 s (bands at 5 k-points) to 68 s (bands at 49 k-points) on 16 vCPUs, summing to 2.5 min.", "Together these used 2.7 vCPU-hours."]}}